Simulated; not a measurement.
{"formula": "Co3Ni13", "space_group": "Amm2", "property": "magnetic ground state among collinear orders", "method": {"name": "r²SCAN", "program": "dft", "known_error": "On metals of V to Ni other than oxides and halides in our tests, it told rightly whether a magnet has a net moment or is an antiferromagnet in 82 of 96, made strong magnets' net moments 14% too large on average, and gave moments to 13 of 22 that have no magnetic order. Its competing phases and elements may have used one too. Put on one zero, their energies agreed within 0.13 meV per atom in nine of ten, but about one magnetic run in fifty ended in another state."}, "notes": ["The moments are spins alone, and a site's is that within a sphere whose radius is about 0.4 of its atom's shortest bond.", "A label such as Co1 counts that element's sites, in the structure's order.", "Moments that are too large can reverse the polarisation's sign, as they do in iron.", "r²SCAN puts the magnetic metals Cr, Fe and Co too low in energy beside many of their compounds, so one that has been made can seem unstable, most of all where that element is among its competing phases.", "In our tests r²SCAN made most magnetic metals' net moments too large, a few by over half. A weak moment can be several times too large, and even a large one may not be real."], "caution": "Some of these results are doubtful; see the notes after them.", "structure": {"cell": {"a": 4.92, "b": 8.053, "c": 8.525}, "sites": [["Co", "2a", 0, 0, 0], ["Co", "4c", 0.2481, 0, 0.2486], ["Ni", "2a", 0, 0, 0.4986], ["Ni", "2b", 0.5, 0, 0.0008], ["Ni", "2b", 0.5, 0, 0.4982], ["Ni", "4c", 0.2496, 0, 0.7499], ["Ni", "4d", 0, 0.2487, 0.3342], ["Ni", "4e", 0.5, 0.248, 0.333], ["Ni", "8f", 0.2507, 0.2484, 0.0835]], "relaxed_in": "r²SCAN", "starting_structure": "a calculated one from the Alexandria database"}, "values": {"magnetic_order": "ferromagnetic", "kind_of_order_is_decided_in_this_method": true, "net_moment_μB_per_formula_unit": 15.11, "magnetisation_T": 1.04, "site_moments_μB": {"Co1": 2.03, "Co2": 2.04, "Ni1": 0.8, "Ni2": 0.8, "Ni3": 0.78, "Ni4": 0.74, "Ni5": 0.8, "Ni6": 0.8, "Ni7": 0.8}, "spin_polarisation_at_fermi_level_percent": -79, "list_of_orders": [{"order": "parallel spins", "energy_meV_per_magnetic_atom": 0}, {"order": "spins opposed in all of the Co1–Co2 pairs at 2.44 Å, none of the Co2–Ni7 pairs at 2.44 Å and none of the Ni6–Ni7 pairs at 2.46 Å", "energy_meV_per_magnetic_atom": 59}, {"order": "spins opposed in none of the Co1–Co2 pairs at 2.44 Å, none of the Co2–Ni7 pairs at 2.44 Å and half of the Ni6–Ni7 pairs at 2.46 Å (0.3 to 0.7 μB on Ni)", "energy_meV_per_magnetic_atom": 62}]}, "ground_state": {"method": "r²SCAN", "program": "dft", "energy_above_hull_meV_per_atom": 38}, "notes_on_the_results": {"notes": ["By their coarse meshes of k-points, the list's energies can be several meV off.", "The polarisation is averaged over about 0.1 eV, and is negative since it favours the minority spin.", "This is the lowest state found from 53 collinear starts. The list's distances and energies, per Co or Ni atom, are from rougher runs with fewer k-points, on the structure relaxed from parallel spins. With the two compared states relaxed and with the full k-points, the best other state lies 59 meV per Co or Ni atom higher. The list leaves out further states, from +64 up."]}}